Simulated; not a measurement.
{"material": "amorphous Hf₃₄Al₃₁Si₂₉La₆ oxynitride with 13% N", "family": "amorphous high-κ oxides", "design": {"base": "Hf", "second": "Al", "second_percent": 31, "third": "Si", "third_percent": 29, "fourth": "La", "fourth_percent": 6, "nitrogen": 13}, "nominal_atomic_percent": {"Al": 11.46, "Hf": 12.57, "La": 2.22, "N": 8.19, "O": 54.83, "Si": 10.72}, "method": "One cell of this glass, which learned potentials quenched from the melt and DFT then relaxed. One cell's values scatter about the glass's. Springs kept the hot anions from pairing. So fast a quench leaves more disorder than a real glass has, and the composition may really crystallise or unmix. VASP then calculated the cells in r²SCAN+rVV10 at one k-point, without spin. A cell counts as relaxed if no force is over 0.15 eV/Å. A learned potential proposes how the ions follow a strain or a field, and directions in which it slides are pinned. That can leave one cell's modulus a fifth too high. The moduli are Voigt's averages, an upper bound. Neighbours are counted within 1.32 times the cation's usual distance to its three nearest anions, and their means are over the cations. The mean bond length averages each kind of bond's median. The formation energy is from the elements' crystals and molecules, whose runs had their own cutoff and k-meshes, with no correction. The electrons' responses are plain r²SCAN's. The spectrum is of independent electrons on a finer mesh, with the empty bands raised by HSE06's shift. Tauc's line is fitted where α is 30,000 to 200,000 per cm, and no gap is given where it ends well below the cells' lowest transitions. The index is at 633 nm, from ε∞ in a finite field, with that spectrum's dispersion.", "check_against_measurements": {"summary": "Against measurements on dense films and bulk glasses of oxides and oxynitrides, this method's mean error, and its root-mean-square error in a change, were: density 1% low and 5% (45 cases); Young's modulus 18% low and 21% (29 cases); index 1% high and 3% (34 cases); dielectric constant κ 3% low and 37% (76 cases); Tauc gap 13% low and 23% (31 cases, and 1 with no value). Over amorphous materials of all sorts, they were 1% high and 2% for 50 bond lengths, and 1% high and 13% for 53 coordination numbers. No formation energy or thermal conductivity was compared.", "properties": {"density": {"bar": "met", "least_change_taken_as_resolved": "12%"}, "Young's modulus": {"bar": "missed, with an error in a change of 21% (23% among films), against a bar of 11% and 64% for predicting no change", "least_change_taken_as_resolved": "26%"}, "refractive index": {"bar": "missed, with an error in a change of 4.1% among films, against a bar of 3.5% and 19% for predicting no change", "least_change_taken_as_resolved": "7%"}, "dielectric constant κ": {"bar": "missed, with an error in a change of 37% (45% among films), against a bar of 15% and 90% for predicting no change", "least_change_taken_as_resolved": "57%"}, "Tauc gap": {"bar": "missed, with an error in a change of 23%, against a bar of 9% and 39% for predicting no change", "least_change_taken_as_resolved": "26%"}, "mean bond length": {"bar": "missed, with an error in a change of 2.7% among films, against a bar of 2% and 22% for predicting no change", "least_change_taken_as_resolved": "4%"}, "mean coordination number": {"bar": "missed, with an error in a change of 13% (15% among films), against a bar of 10% and 69% for predicting no change", "least_change_taken_as_resolved": "17%"}}}, "atoms_in_the_cell": {"Al": 11, "Hf": 12, "La": 3, "N": 8, "O": 53, "Si": 10}, "density_g_per_cm3": 5.473, "youngs_modulus_gpa": 123.83, "mean_coordination": 5.194, "mean_bond_length_angstrom": 2.001, "formation_energy_ev_per_atom": -3.079, "bulk_modulus_gpa": 84.737, "shear_modulus_gpa": 49.278, "failures": [], "structure_from_the_learned_potential": {"cubic_cell_side_angstrom": 10.747, "positions_angstrom": {"Al": [[2.331, 8.591, 6.082], [6.626, 2.495, 1.127], [4.813, 4.773, 5.911], [3.864, 0.477, 6.372], [9.059, 5.628, 3.898], [6.171, 9.224, 2.655], [10.523, 8.78, 10.317], [4.029, 7.181, 3.922], [8.571, 10.121, 4.271], [7.561, 9.239, 9.588], [2.079, 4.383, 4.653]], "Hf": [[5.031, 7.835, 0.514], [8.755, 7.906, 2.005], [0.608, 7.772, 3.495], [1.569, 1.019, 9.242], [5.681, 8.261, 6.099], [10.076, 5.404, 9.611], [7.775, 2.52, 4.967], [4.462, 2.381, 3.749], [3.377, 10.158, 3.298], [6.77, 6.246, 8.229], [4.051, 9.494, 8.843], [6.38, 4.833, 3.195]], "La": [[0.539, 1.425, 5.166], [3.158, 6.323, 8.353], [9.51, 7.973, 6.574]], "N": [[9.56, 8.603, 4.071], [7.7, 10.133, 2.662], [8.061, 4.951, 9.261], [0.108, 8.604, 1.577], [2.977, 4.626, 6.225], [2.876, 5.072, 0.461], [5.284, 10.172, 7.126], [8.75, 9.431, 0.208]], "O": [[4.627, 9.484, 1.817], [2.463, 5.57, 3.371], [10.332, 6.209, 2.894], [6.908, 1.525, 6.444], [0.57, 3.953, 10.206], [2.529, 8.498, 7.803], [2.43, 2.271, 0.045], [4.443, 4.106, 2.528], [0.165, 7.137, 9.754], [2.544, 10.256, 5.422], [3.968, 2.225, 6.644], [5.3, 8.609, 4.068], [3.46, 7.989, 10.113], [3.743, 7.573, 5.706], [8.735, 6.258, 0.628], [7.645, 6.438, 3.249], [6.949, 4.305, 1.131], [2.851, 3.791, 8.799], [1.432, 2.322, 7.268], [6.416, 2.451, 2.904], [10.359, 1.188, 8.84], [10.646, 5.106, 7.678], [4.567, 0.569, 4.565], [5.171, 2.266, 0.197], [9.135, 3.198, 6.283], [6.092, 6.29, 10.332], [1.517, 10.695, 2.751], [7.447, 9.724, 5.728], [3.8, 1.216, 2.128], [0.432, 4.031, 5.114], [9.011, 1.105, 4.386], [8.241, 4.085, 3.77], [0.934, 7.716, 5.558], [3.532, 0.175, 10.316], [5.117, 7.654, 8.008], [2.822, 0.243, 7.951], [0.929, 10.36, 10.684], [10.272, 9.35, 8.605], [5.784, 3.581, 4.951], [7.942, 10.583, 8.226], [5.152, 5.891, 4.535], [2.507, 2.739, 4.131], [9.391, 5.777, 5.598], [5.303, 5.076, 7.525], [4.389, 6.612, 2.141], [2.66, 8.275, 3.426], [7.129, 6.97, 6.338], [5.848, 9.303, 9.981], [7.756, 1.312, 0.614], [9.997, 10.645, 6.471], [9.996, 0.541, 1.766], [7.965, 7.869, 8.612], [6.738, 7.972, 1.563]], "Si": [[2.174, 3.883, 10.347], [9.675, 10.74, 8.046], [10.118, 4.49, 6.285], [0.496, 10.26, 1.558], [3.401, 5.271, 1.995], [2.798, 3.22, 7.203], [7.458, 5.422, 0.023], [8.495, 0.05, 1.268], [6.861, 0.024, 6.905], [3.865, 1.434, 0.508]]}}, "structure_relaxed_by_dft": {"cubic_cell_side_angstrom": 10.751, "positions_angstrom": {"Al": [[2.325, 8.602, 6.089], [6.637, 2.509, 1.136], [4.811, 4.782, 5.926], [3.866, 0.473, 6.372], [9.044, 5.641, 3.89], [6.18, 9.227, 2.649], [10.535, 8.777, 10.321], [4.028, 7.19, 3.923], [8.576, 10.13, 4.28], [7.566, 9.236, 9.589], [2.068, 4.385, 4.652]], "Hf": [[5.043, 7.829, 0.52], [8.769, 7.91, 2.002], [0.613, 7.772, 3.489], [1.577, 1.028, 9.242], [5.688, 8.244, 6.093], [10.077, 5.402, 9.626], [7.761, 2.523, 4.96], [4.461, 2.381, 3.767], [3.393, 10.159, 3.3], [6.763, 6.241, 8.232], [4.056, 9.489, 8.851], [6.366, 4.849, 3.2]], "La": [[0.533, 1.427, 5.154], [3.135, 6.332, 8.376], [9.508, 7.984, 6.573]], "N": [[9.57, 8.609, 4.078], [7.721, 10.122, 2.662], [8.061, 4.931, 9.265], [0.114, 8.605, 1.564], [2.972, 4.621, 6.225], [2.895, 5.087, 0.45], [5.281, 10.159, 7.121], [8.759, 9.441, 0.199]], "O": [[4.634, 9.483, 1.814], [2.461, 5.579, 3.371], [10.309, 6.23, 2.882], [6.896, 1.516, 6.429], [0.582, 3.954, 10.208], [2.537, 8.505, 7.807], [2.44, 2.274, 0.058], [4.441, 4.107, 2.54], [0.179, 7.132, 9.75], [2.542, 10.262, 5.425], [3.968, 2.219, 6.648], [5.3, 8.618, 4.063], [3.471, 7.978, 10.117], [3.738, 7.593, 5.704], [8.743, 6.259, 0.619], [7.633, 6.458, 3.243], [6.956, 4.316, 1.148], [2.858, 3.785, 8.804], [1.43, 2.321, 7.274], [6.413, 2.46, 2.915], [10.365, 1.188, 8.859], [10.634, 5.115, 7.685], [4.57, 0.567, 4.577], [5.176, 2.285, 0.208], [9.106, 3.22, 6.285], [6.1, 6.288, 10.342], [1.524, 10.688, 2.757], [7.451, 9.717, 5.735], [3.806, 1.213, 2.137], [0.428, 4.019, 5.129], [9.007, 1.111, 4.389], [8.223, 4.106, 3.783], [0.935, 7.725, 5.556], [3.551, 0.179, 10.32], [5.125, 7.651, 8.008], [2.829, 0.241, 7.955], [0.949, 10.37, 10.68], [10.278, 9.352, 8.607], [5.777, 3.595, 4.959], [7.944, 10.578, 8.225], [5.151, 5.914, 4.559], [2.507, 2.746, 4.127], [9.409, 5.792, 5.581], [5.286, 5.074, 7.547], [4.412, 6.605, 2.155], [2.664, 8.275, 3.417], [7.141, 6.947, 6.345], [5.851, 9.289, 9.977], [7.766, 1.322, 0.629], [10.007, 10.663, 6.479], [10.01, 0.536, 1.761], [7.971, 7.863, 8.612], [6.755, 7.986, 1.549]], "Si": [[2.188, 3.882, 10.356], [9.68, 10.748, 8.056], [10.11, 4.498, 6.286], [0.508, 10.262, 1.549], [3.405, 5.274, 1.996], [2.8, 3.221, 7.204], [7.464, 5.411, 0.016], [8.505, 0.047, 1.267], [6.852, 0.018, 6.904], [3.877, 1.436, 0.515]]}}, "run_times": ["melt and quench on the learned potential PET-MAD-S 1.6 (with VASP's single points, to correct its pressure), 6 runs (97 to 103 atoms): 7,756 to 8,860 s each on 4 vCPUs (AMD EPYC).", "r²SCAN+rVV10 relaxation in VASP, 6 runs (97 to 103 atoms): 274 to 417 s each on 16 vCPUs (AMD EPYC, Intel Xeon).", "r²SCAN response to a field in VASP, 4 runs (100 atoms): 1,355 to 2,287 s each on 16 vCPUs (AMD EPYC, Intel Xeon).", "r²SCAN+rVV10 force constants in VASP, 4 runs (100 atoms): 507 to 778 s each on 16 vCPUs (AMD EPYC, Intel Xeon).", "r²SCAN+rVV10 elastic constants in VASP, 6 runs (97 to 103 atoms): 923 to 1,635 s each on 16 vCPUs (AMD EPYC, Intel Xeon).", "HSE06 levels in VASP, 4 runs (100 atoms): 213 to 295 s each on 16 vCPUs (AMD EPYC, Intel Xeon).", "r²SCAN optical spectrum in VASP, 4 runs (100 atoms): 550 to 926 s each on 16 vCPUs (AMD EPYC)."]}